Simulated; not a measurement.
{"material": "amorphous SiO₂/largely crystalline HfO₂ with an oxide layer of 75% Cs and 25% Mg", "family": "dipole layers between amorphous silica and largely crystalline hafnia", "design": {"dopant": "Cs", "codopant": "Mg", "share": 25}, "added_cations_1e14_per_cm2": {"Cs": 5.44, "Mg": 1.81}, "method": "Learned potentials made this structure. NEP89 quenched the two films, and PET-MAD relaxed them, and then, with every mass set to 25 u, melted the middle of the stack at 5000 K, held it at 3200 K for 4.5 ps, cooled it to 1400 K in 9 ps and then to 100 K, and relaxed it. r²SCAN at 500 eV (PAW, Γ point, dipole correction) then relaxed it for up to 12 steps, towards 0.12 eV/Å. Atoms tagged 0 stayed where the potentials put them, and those tagged 2 moved as one body. The undoped stacks' and crystalline oxides' values were calculated beforehand in the DFT code, with the same PAW files. A threshold shift is the vacuum step of a blank, which is the same stack with a layer of HfO₂, less this stack's.", "check_against_measurements": "This method missed its check: for six elements, differences between mean shifts were 0.32 V off, where 0.25 was allowed and predicting no change gives 0.44. That supports a large change's direction, and not its size. The other quantities are unchecked. No measured shift was compared for Cs.", "limits": "There is no silicon channel, gate metal or fixed charge, and the layer was put at the interface by hand. The potentials have no explicit long-range electrostatics. PET-MAD's energies favour large dipoles more than r²SCAN's do, so it probably exaggerates differences between layers. The slab's free faces can set its gap. The melt's height is fixed by an assumed volume for each oxide, which the added thickness mostly repeats.", "note": "This is one small glass. Its step scatters from glass to glass by 0.6 to 1.2 V, depending on the layer, so only the mean of many is a prediction. A state's shares are as the DFT code divides it among the atoms, and another division would give other shares.", "zero_of_the_shifts": "The blank only adds HfO₂ to HfO₂, which should shift nothing, yet its vacuum step lies 0.26 ± 0.05 V from that of the stack with no layer, for an unknown cause. So the zero of these shifts is unsure by about that much, and those from the blank were mostly more negative than the measured ones.", "threshold_shift_of_all_cells_V": {"mean": -1.752, "standard_error": 0.116, "cells": 122, "mean_from_the_stack_with_no_layer": -1.481}, "r2SCAN": {"vacuum_step_hafnia_less_silica_eV": 0.539, "slab_gap_eV": 2.964, "highest_filled_state_shares": {"Si": 0.0, "O": 0.94, "Hf": 0.05, "Cs": 0.0, "Mg": 0.01}, "lowest_empty_state_shares": {"Si": 0.32, "O": 0.67, "Hf": 0.0, "Cs": 0.01, "Mg": 0.0}, "threshold_shift_V": -2.067, "largest_force_left_eV_per_angstrom": 0.139, "dopants": {"Cs": {"effective_coordination_number": 5.58, "oxygen_bond_angstrom": 3.04, "share_of_its_oxygens_on_Si": 0.67, "share_of_its_oxygens_on_Hf": 0.4}, "Mg": {"effective_coordination_number": 4.34, "oxygen_bond_angstrom": 2.005, "share_of_its_oxygens_on_Si": 0.22, "share_of_its_oxygens_on_Hf": 0.78}}, "Si_O_Si_bridges": 44, "oxygens_on_one_Si": 8, "O_O_bonds": 0}, "structure_from_the_learned_potentials": {"cell_angstrom": [10.5, 10.5, 30.0], "elements": "Si O O O O O O O O O Si O Si O O Si Si Si O O O O Si O O O O O Si O O Si O O O Si Si O O O O O O O O Si O Si O O Si Si Si O Si Si Si Si O O Si O O Si O O O Si O O Si O O O Hf Hf Hf O O Hf Hf O O O O Hf O O O Hf O O Hf O O O Hf O O Hf Hf Hf O Hf O O O O Hf O Hf O O O Hf Hf O O O O Hf O Hf O Hf O O O O Hf O O O O O O O Hf O O O O Hf Hf O Cs O O Cs Cs O Cs Cs Mg O Cs Mg", "tags": "1011111110001011000010010010010011111100010010001011111110001100110001112112111111112222111212121212212112212222211121222121221212221121112112221111111111111", "positions_angstrom": [[7.52, 4.727, 11.213], [1.604, 3.578, 8.81], [8.932, 1.757, 9.685], [0.156, 2.978, 11.046], [7.63, 7.176, 14.641], [8.376, 9.806, 10.108], [7.778, 8.435, 12.32], [6.002, 4.856, 10.598], [5.928, 9.161, 10.562], [5.848, 6.997, 9.173], [1.526, 3.075, 7.277], [8.261, 9.441, 5.546], [9.11, 3.04, 10.586], [1.726, 1.472, 7.212], [9.938, 7.081, 13.166], [0.964, 7.464, 13.665], [8.939, 3.014, 6.192], [4.393, 4.19, 7.219], [9.164, 0.213, 7.669], [5.529, 4.785, 6.161], [4.525, 0.845, 10.827], [5.599, 0.946, 6.374], [9.341, 0.075, 6.051], [1.201, 9.074, 13.511], [7.541, 5.536, 7.73], [2.897, 3.779, 6.613], [4.411, 2.269, 13.11], [0.413, 10.182, 5.79], [8.28, 0.438, 8.989], [2.026, 6.905, 12.523], [4.138, 5.215, 8.452], [7.196, 8.347, 6.178], [1.491, 5.088, 10.876], [8.082, 7.25, 10.079], [0.804, 9.897, 10.849], [0.998, 10.341, 12.471], [1.681, 9.091, 9.684], [3.772, 5.319, 16.446], [1.435, 9.415, 8.029], [3.192, 10.084, 6.141], [8.231, 4.339, 5.489], [7.956, 3.203, 11.79], [5.116, 2.912, 7.915], [6.744, 0.899, 8.704], [7.75, 5.766, 12.41], [7.1, 5.345, 6.171], [7.702, 2.66, 7.216], [7.386, 6.855, 8.674], [3.213, 9.193, 10.245], [7.171, 6.848, 5.49], [1.54, 3.564, 10.405], [4.93, 5.8, 9.743], [3.583, 1.666, 11.925], [8.667, 4.54, 10.022], [4.612, 9.968, 9.985], [8.294, 7.134, 13.236], [7.476, 8.642, 10.761], [1.708, 10.411, 6.773], [7.702, 8.119, 7.708], [9.097, 1.572, 5.4], [4.622, 5.265, 17.808], [4.87, 6.79, 18.299], [4.488, 10.1, 8.37], [6.295, 1.896, 7.513], [1.43, 7.491, 9.905], [2.404, 0.666, 12.497], [5.653, 8.899, 6.196], [4.717, 10.113, 6.761], [10.487, 3.394, 6.703], [2.792, 2.809, 11.035], [2.183, 6.524, 10.972], [3.799, 6.332, 10.758], [4.618, 5.965, 24.599], [0.729, 4.468, 17.196], [4.856, 2.538, 18.939], [6.057, 9.468, 23.073], [10.198, 0.629, 15.477], [6.17, 5.848, 20.99], [8.912, 5.907, 20.664], [10.489, 10.045, 18.845], [8.389, 7.996, 20.529], [1.643, 6.636, 18.567], [8.68, 10.076, 19.859], [3.538, 6.325, 20.723], [2.176, 5.967, 24.548], [0.807, 2.467, 23.068], [9.869, 9.467, 24.599], [4.942, 0.718, 22.782], [1.024, 5.906, 21.0], [3.001, 0.342, 20.45], [8.409, 2.433, 20.43], [10.191, 7.717, 22.785], [1.965, 7.648, 20.325], [4.943, 7.716, 22.786], [8.608, 1.574, 15.679], [10.192, 4.218, 22.783], [7.0, 0.826, 20.338], [2.176, 2.467, 24.541], [1.138, 9.516, 20.927], [8.723, 4.215, 24.176], [6.06, 2.467, 23.078], [7.61, 4.311, 20.435], [9.869, 5.966, 24.599], [5.24, 7.474, 20.129], [3.634, 8.841, 20.235], [4.942, 4.216, 22.785], [2.218, 0.714, 22.586], [4.874, 0.618, 19.74], [0.808, 5.968, 23.073], [2.177, 9.47, 24.546], [3.47, 4.214, 24.174], [7.428, 2.469, 24.555], [7.47, 4.212, 22.592], [7.13, 7.608, 19.199], [2.65, 4.463, 20.574], [10.425, 5.488, 19.181], [7.47, 0.722, 22.592], [0.988, 3.792, 19.649], [7.469, 7.716, 22.591], [4.618, 9.466, 24.597], [3.47, 0.715, 24.171], [10.343, 0.635, 13.289], [6.057, 5.965, 23.075], [3.759, 4.428, 18.949], [3.472, 7.715, 24.175], [7.427, 9.47, 24.546], [6.379, 9.306, 21.003], [2.22, 4.218, 22.587], [10.199, 9.689, 16.895], [8.722, 7.716, 24.175], [9.871, 2.465, 24.596], [10.191, 0.716, 22.781], [8.743, 4.385, 18.67], [10.256, 1.531, 18.274], [4.618, 2.464, 24.6], [3.175, 2.437, 20.496], [1.156, 1.845, 15.912], [1.413, 2.644, 17.795], [7.428, 5.968, 24.548], [6.767, 1.614, 18.467], [3.402, 2.221, 17.621], [2.22, 7.716, 22.591], [0.807, 9.467, 23.071], [8.723, 0.716, 24.176], [6.001, 2.722, 20.888], [0.844, 3.894, 13.948], [1.349, 6.828, 15.052], [1.907, 0.286, 18.826], [7.994, 4.605, 15.909], [4.679, 5.326, 13.767], [5.895, 4.22, 17.93], [7.137, 9.061, 16.83], [7.034, 0.852, 13.2], [1.941, 5.996, 16.722], [10.165, 7.909, 19.466], [3.626, 0.406, 15.496], [8.576, 2.411, 18.391]]}, "structure_after_r2SCAN": {"cell_angstrom": [10.5, 10.5, 30.0], "elements": "Si O O O O O O O O O Si O Si O O Si Si Si O O O O Si O O O O O Si O O Si O O O Si Si O O O O O O O O Si O Si O O Si Si Si O Si Si Si Si O O Si O O Si O O O Si O O Si O O O Hf Hf Hf O O Hf Hf O O O O Hf O O O Hf O O Hf O O O Hf O O Hf Hf Hf O Hf O O O O Hf O Hf O O O Hf Hf O O O O Hf O Hf O Hf O O O O Hf O O O O O O O Hf O O O O Hf Hf O Cs O O Cs Cs O Cs Cs Mg O Cs Mg", "tags": "1011111110001011000010010010010011111100010010001011111110001100110001112112111111112222111212121212212112212222211121222121221212221121112112221111111111111", "positions_angstrom": [[7.512, 4.698, 11.191], [1.604, 3.578, 8.81], [8.953, 1.755, 9.649], [0.155, 2.968, 11.027], [7.845, 7.095, 14.63], [8.343, 9.804, 10.1], [7.753, 8.404, 12.317], [5.997, 4.833, 10.565], [5.903, 9.135, 10.562], [5.848, 6.997, 9.173], [1.526, 3.075, 7.277], [8.261, 9.441, 5.546], [9.109, 3.019, 10.58], [1.726, 1.472, 7.212], [9.982, 7.066, 12.952], [0.974, 7.492, 13.509], [8.939, 3.014, 6.192], [4.393, 4.19, 7.219], [9.164, 0.213, 7.669], [5.529, 4.785, 6.161], [4.446, 0.797, 10.779], [5.599, 0.946, 6.374], [9.341, 0.075, 6.051], [1.104, 9.114, 13.5], [7.541, 5.536, 7.73], [2.897, 3.779, 6.613], [4.416, 2.117, 13.069], [0.413, 10.182, 5.79], [8.28, 0.438, 8.989], [2.039, 7.123, 12.318], [4.138, 5.215, 8.452], [7.196, 8.347, 6.178], [1.509, 5.081, 10.896], [8.084, 7.251, 10.067], [0.739, 9.799, 10.804], [0.882, 10.338, 12.417], [1.645, 9.038, 9.656], [4.053, 5.275, 16.038], [1.435, 9.415, 8.029], [3.192, 10.084, 6.141], [8.231, 4.339, 5.489], [7.934, 3.17, 11.764], [5.116, 2.912, 7.915], [6.744, 0.899, 8.704], [7.762, 5.745, 12.363], [7.1, 5.345, 6.171], [7.702, 2.66, 7.216], [7.386, 6.855, 8.674], [3.183, 9.113, 10.203], [7.171, 6.848, 5.49], [1.545, 3.557, 10.416], [4.938, 5.796, 9.731], [3.52, 1.591, 11.907], [8.665, 4.512, 10.003], [4.572, 9.913, 9.982], [8.36, 7.101, 13.171], [7.456, 8.635, 10.763], [1.708, 10.411, 6.773], [7.702, 8.119, 7.708], [9.097, 1.572, 5.4], [4.618, 5.32, 17.54], [4.682, 6.88, 17.905], [4.488, 10.1, 8.37], [6.295, 1.896, 7.513], [1.411, 7.42, 9.722], [2.29, 0.641, 12.384], [5.653, 8.899, 6.196], [4.717, 10.113, 6.761], [10.487, 3.394, 6.703], [2.805, 2.812, 11.036], [2.17, 6.539, 10.851], [3.788, 6.346, 10.687], [4.473, 5.947, 24.058], [0.821, 4.339, 16.745], [4.734, 2.484, 18.489], [5.912, 9.45, 22.531], [10.068, 0.713, 15.379], [6.046, 5.876, 20.475], [8.767, 5.822, 20.015], [10.352, 10.008, 18.471], [8.293, 7.874, 20.021], [1.548, 6.558, 18.074], [8.544, 10.031, 19.381], [3.398, 6.303, 20.229], [2.031, 5.949, 24.006], [0.662, 2.449, 22.526], [9.724, 9.449, 24.057], [4.797, 0.7, 22.24], [0.865, 5.856, 20.458], [2.889, 0.336, 20.01], [8.267, 2.423, 19.72], [10.046, 7.699, 22.243], [1.797, 7.603, 19.809], [4.798, 7.698, 22.244], [8.512, 1.823, 15.509], [10.047, 4.2, 22.242], [6.906, 0.828, 19.796], [2.031, 2.45, 23.999], [0.992, 9.523, 20.377], [8.578, 4.198, 23.634], [5.915, 2.449, 22.536], [7.41, 4.288, 19.729], [9.724, 5.948, 24.057], [5.113, 7.545, 19.738], [3.44, 8.843, 19.675], [4.797, 4.198, 22.243], [2.073, 0.697, 22.044], [4.739, 0.581, 19.255], [0.663, 5.95, 22.531], [2.031, 9.453, 24.004], [3.325, 4.197, 23.632], [7.282, 2.452, 24.013], [7.325, 4.194, 22.05], [6.99, 7.613, 18.709], [2.517, 4.46, 20.068], [10.333, 5.343, 18.582], [7.325, 0.704, 22.05], [0.846, 3.675, 19.194], [7.324, 7.699, 22.05], [4.472, 9.448, 24.055], [3.325, 0.697, 23.629], [10.169, 0.62, 13.136], [5.912, 5.948, 22.533], [3.543, 4.385, 18.362], [3.326, 7.697, 23.633], [7.282, 9.452, 24.004], [6.192, 9.3, 20.48], [2.075, 4.2, 22.045], [10.136, 9.569, 16.52], [8.577, 7.698, 23.633], [9.726, 2.448, 24.054], [10.046, 0.698, 22.239], [8.666, 4.343, 17.953], [10.119, 1.423, 17.585], [4.473, 2.446, 24.058], [3.094, 2.437, 19.985], [1.194, 1.755, 15.496], [1.442, 2.502, 17.382], [7.282, 5.95, 24.006], [6.575, 1.594, 17.902], [3.414, 2.116, 17.082], [2.075, 7.698, 22.049], [0.662, 9.449, 22.53], [8.578, 0.698, 23.634], [5.894, 2.658, 20.391], [0.047, 4.003, 13.988], [1.447, 6.742, 14.803], [1.745, 0.462, 18.41], [7.096, 4.463, 15.399], [4.044, 4.94, 13.36], [5.918, 4.376, 18.013], [6.996, 9.063, 16.44], [6.899, 0.814, 13.22], [2.098, 5.81, 16.368], [10.083, 7.899, 18.989], [3.225, -0.467, 15.804], [8.422, 2.367, 17.593]]}, "run_times": ["melt and quench of 2 cells with the learned potential PET-MAD, 64 runs (157 atoms): 2,923 to 5,324 s each on 4 vCPUs (AMD EPYC, Intel Xeon).", "r²SCAN relaxation, 126 runs (157 atoms): 111 to 1,093 s each on 16 vCPUs (AMD EPYC, Intel Xeon).", "HSE06 single point, 4 runs (157 atoms): 379 to 848 s each on 16 vCPUs (AMD EPYC, Intel Xeon)."]}